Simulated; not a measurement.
{"formula": "TaRh2Pt6", "space_group": "P4_2/mnm", "property": "electric field gradients and quadrupole couplings", "method": {"name": "r²SCAN", "program": "dft", "known_error": "These runs use's own PAW data, which differ from the ground state's."}, "notes": ["The gradients are for atoms at rest. Vzz is the tensor's principal value of largest size. A coupling is the size of eQVzz/h, for the isotope's tabulated quadrupole moment Q (Stone, IAEA, INDC(NDS)-0833, 2021). A site's number counts its element's sites in the structure's order.", "Spin–orbit coupling is left out, which can move the gradients at and beside Ta and Pt. In our tests it moved some heavy elements' by next to nothing, and Bi's in Bi₂Se₃ by over half."], "caution": "Some of these results are doubtful; see the notes after them.", "values": {"sites": {"Ta": {"Vzz_1e21_V_per_m2": -1.5, "asymmetry": 0.51, "isotope": "181Ta", "quadrupole_coupling_size_MHz": 115, "highest_NQR_line_MHz": 24.0}, "Rh": {"Vzz_1e21_V_per_m2": -0.4, "asymmetry": 0.1}, "Pt1": {"Vzz_1e21_V_per_m2": -3.81, "asymmetry": 0.26, "Vzz_axis": "at right angles to c"}, "Pt2": {"Vzz_1e21_V_per_m2": 1.72, "asymmetry": 0.99}}}, "structure": {"cell": {"a": 8.334, "c": 3.904}, "sites": [["Ta", "2a", 0, 0, 0], ["Rh", "4f", 0.339, 0.339, 0], ["Pt", "4g", 0.3378, 0.6622, 0], ["Pt", "8i", 0.0001, 0.6713, 0]], "relaxed_in": "r²SCAN", "starting_structure": "a calculated one from the Alexandria database"}, "ground_state": {"method": "r²SCAN", "program": "dft", "energy_above_hull_meV_per_atom": 0, "magnetic_order": "none"}, "notes_on_the_results": {"notes": ["At Pt2, a coarser mesh of k-points changes the gradient by 7%.", "By Löwdin's projections in the DFT code, Pt1's d orbitals hold 8.90 electrons, and dxy + dx²−y² − (dxz + dyz)/2 − dz² is +0.03, with z along the axis of Vzz; Pt2's d orbitals hold 8.92 electrons, and dxy + dx²−y² − (dxz + dyz)/2 − dz² is 0.00, with z along the axis of Vzz. These counts move charge from anions to cations, so they compare only between sites with like neighbours, and to about 0.03 electron. A positive imbalance makes Vzz more positive, but uneven p orbitals, which aren't counted, often outweigh it.", "The gradient at Pt1 and Pt2 is what is left of large parts that cancel.", "At Ta and Rh, a coarser mesh of k-points may change the gradient by up to a quarter, or by 0.04 × 10²¹ V/m² where it is small.", "We haven't compared a gradient at Pt1 and Pt2 with measurement, so the known error doesn't cover it.", "Where the asymmetry is near 1, Vzz's sign and axis say little."]}, "run_times": {"this_property": ["r²SCAN single point with electric field gradients (18 atoms, 704 k-points): 90 s on 4 vCPUs (Intel Xeon).", "r²SCAN single point with electric field gradients on a coarser k-mesh as a check (18 atoms, 350 k-points): 82 s on 4 vCPUs (Intel Xeon).", "r²SCAN single point (18 atoms, 350 k-points): 18 s on 16 vCPUs (AMD EPYC).", "Together these used 16 vCPU-minutes."]}}